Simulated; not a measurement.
{"formula": "WMo2Se6", "space_group": "P3m1", "property": "second-order optical susceptibility", "method": {"name": "r²SCAN perturbation theory to third order, for the electrons at low frequency with the ions held, on the structure from r²SCAN+rVV10", "program": "The DFT code, with our own scripts for the figures over directions", "known_error": "In our tests on CdTe, ZnGeP₂, GaAs and ZnO, whose gaps in r²SCAN are under 1.5 eV, the largest entries were 1.2, 1.2, 1.35 and 3.2 times those measured with infrared light (ZnO's by Zu et al., arXiv:2304.14532), and a smaller entry was far rougher."}, "notes": ["The response has local fields but no excitons, and keeps r²SCAN's own gap, which is about 1.3 eV on its k-mesh, though a mesh can miss the band edges.", "d is half of χ⁽²⁾, in Voigt's notation with x along a and z along c. Symmetry, and Kleinman's at low frequency, gives the entries that aren't listed, and all change sign in the inverted crystal.", "A powder's d is Kurtz and Perry's root mean square over orientations, which ignores phase matching. The largest d is a size, without its sign.", "The values leave out spin–orbit coupling."], "caution": "The crystal's structure or ground state is in some doubt; see the notes after the results.", "values": {"powder_d_pm_per_V": 4.22, "largest_d_with_pump_and_harmonic_polarised_alike_pm_per_V": 6.17, "light_polarised_for_that_d": "at θ = 83° from z and φ = 30° from x", "d_pm_per_V": {"d22": -6.03, "d33": -0.94, "d31": 0.77}, "refractive_indices_for_light_polarised": {"across c": 3.867, "along c": 2.388}, "miller_ratio_pm_per_V": 0.003}, "structure": {"cell": {"a": 3.303, "c": 20.275}, "sites": [["W", "1a", 0, 0, 0], ["Mo", "1a", 0, 0, 0.3535], ["Mo", "1b", "1/3", "2/3", 0.6765], ["Se", "1a", 0, 0, 0.5947], ["Se", "1a", 0, 0, 0.7583], ["Se", "1b", "1/3", "2/3", 0.0821], ["Se", "1b", "1/3", "2/3", 0.2718], ["Se", "1b", "1/3", "2/3", 0.4353], ["Se", "1b", "1/3", "2/3", 0.9179]], "relaxed_in": "r²SCAN+rVV10", "starting_structure": "a calculated one from the Alexandria database"}, "ground_state": {"method": "r²SCAN+rVV10", "program": "dft", "energy_above_hull_meV_per_atom": 9, "magnetic_order": "none"}, "notes_on_the_results": {"notes": ["Miller's ratio is the powder's d over the cube of the mean linear susceptibility. The run bounds its own numerical error at 0.01 pm/V in an entry of d.", "The remaining notes are on the crystal's structure and ground state.", "In a separate calculation of its elastic constants at 0 K, a strain lowered the structure's energy, so it came out mechanically unstable. These values are for it undistorted.", "At its size, the gap in r²SCAN+rVV10 is typically 20 to 40% too narrow, by our tests, and can be under half the real one."]}, "run_times": {"this_property": ["r²SCAN DFPT Raman tensors and χ⁽²⁾ with their ground state (9 atoms, 98 k-points, 507-point k-mesh for the density and further k-points of its own for the field's response): 4.6 min on 16 vCPUs (AMD EPYC)."]}}